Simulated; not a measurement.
{"title": "The binding of Cu–Cu pairs in Al", "host": {"structure": "face-centred cubic", "space_group": "Fm-3m (225)", "sites_in_the_supercell": 108, "its_shortest_side_Å": 12.0}, "method": "Plane-wave PAW DFT in VASP 6.6.1, at 0 K and with no zero-point energy, in one periodic supercell of the ideal crystal. The learned potential PET-MAD proposed starts, and r²SCAN relaxed them. PBEsol and RPBE are single points on those structures, scaled to each one's own volume, and might themselves prefer others. r²SCAN is corrected to a denser k-mesh, on which the other two ran self-consistently. All three share r²SCAN's correction for elastic images. Relaxations were at a fixed lattice, at 420 eV on a 2×2×2 shifted mesh. The pairs' began shaken, and any symmetry that they nearly ended with was then made exact. The guests' values are from final single points at 500 eV, on a 4×4×4 shifted mesh in r²SCAN, with Gaussian smearing of 0.2 eV extrapolated to none. The denser mesh is 6×6×6 shifted, with r²SCAN's density held, so VASP warns of its stress and forces, which aren't used. The potential relaxed 15 placings of the pair, and r²SCAN 3 of those: the nearest few, and the potential's lowest. So a lower form, or a bound one further apart, can have been missed. No run with a guest had spin.", "definitions": "A binding energy is the total energy of the two lone guests' cells, less that of the pair's cell and the perfect one, so it's positive where they attract. It's corrected for each cell's elastic energy with its periodic images, by point dipoles in an anisotropic continuum, from r²SCAN's stresses and stiffness in all three methods. Each guest is on the site that r²SCAN found lowest for it alone, of those listed as tried, and may shift in a pair. Only the lowest place of each sort is given, and another, such as a second kind of void, can lie within 0.03 eV. The host lacks only the atoms that the guests replace. No further vacancy, antisite or third guest takes part, and nothing precipitates, though any of those may lie far lower. Spins are collinear, with no spin–orbit coupling. A relaxation volume is that by which the free crystal would swell, and a moment is that in the atom's own sphere. A guest's neighbours are the host's atoms up to 0.35 Å beyond its nearest. A lone guest's offset of under 0.1 Å from its site may only be left from a shaken start.", "lab_check": "Pairs of two substitutional guests narrowly missed one of our marks against measurements. For five first-neighbour pairs of In in Cu and Ag, measured by perturbed angular correlation (tabulated by Baumvol et al., Phys. Rev. B 22, 5115), r²SCAN's mean error is 0.032 eV, or 29% of their mean binding, where the mark was 30%. But its mean error in their differences is 78% of the mean difference, where the mark was 70%. The sign is right in those five, and in five of six others of In in Ag (measured by Sternik and Królas). The sixth, In–Mn, attracts in the lab, while r²SCAN finds next to no binding. No other host, and no non-metal guest, was checked.", "known_errors": "The cell's size is probably the largest error. Going from 108 to 256 atoms moved r²SCAN's binding energy of the closest pair by 0.004 eV (2%) for Al–Al in Cu and 0.005 (10%) for Cu–Cu in Al, but by 0.08 (48%) for Ti–O in Al, whose greatest fell by 0.06 (60%). So one of under about 0.1 eV may be the cell's, even where the methods agree. Relaxing at the coarser settings can leave 0.02 eV, which is 20% of a weak binding of 0.1 eV. In five cases, denser meshes moved r²SCAN's by up to 0.024 eV (at most 14% of a case's largest), and the other two methods', with the shared correction, by up to 0.04 (at most 42%). In two, a higher cutoff with harder datasets moved them by up to 0.008 eV (5%). Those tests moved a lone guest's relaxation volume by up to 1.3 Å³ (20%). A harder search with the same potential, from another seed, found no lower pair in 6 of 6 cases. All these tests were in Al or Cu, but for one of the self-consistent mesh in Mo. Halving the smearing moves a binding energy by 0.005 eV on average (5% of a weak one), and by up to 0.025. No second code has repeated these values.", "host's_volume_per_atom_Å³": {"r²SCAN": 15.85, "PBEsol": 16.19, "RPBE": 16.76}, "lone_guests_in_r²SCAN": {"Cu": {"site": "in place of Al", "neighbours_Å": "12 Al at 2.78", "off_its_site_Å": 0.0, "Bader_charge": -0.82, "relaxation_volume_Å³": -6.3, "principal_elastic_dipoles_eV": [-3.7, -3.7, -3.7]}}, "pairs": [{"distance_Å": 2.89, "binding_energy_eV": {"r²SCAN": 0.049, "PBEsol": 0.048, "RPBE": 0.044}, "of_which_the_corrections_eV": {"for_images": 0.008, "r²SCAN's_to_the_densest_mesh": 0.034}, "r²SCAN": {"their_sites'_distance_Å": 2.82, "shared_neighbours": 4, "host's_largest_move_Å": 0.1, "first Cu": {"neighbours_Å": "4 Al at 2.75, 5 Al at 2.76, 2 Al at 2.80", "off_its_site_Å": 0.04, "Bader_charge": -0.83}, "second Cu": {"neighbours_Å": "4 Al at 2.75, 5 Al at 2.76, 2 Al at 2.80", "off_its_site_Å": 0.04, "Bader_charge": -0.83}}}, {"distance_Å": 4.01, "binding_energy_eV": {"r²SCAN": 0.005, "PBEsol": 0.012, "RPBE": 0.006}, "of_which_the_corrections_eV": {"for_images": 0.007, "r²SCAN's_to_the_densest_mesh": 0.028}, "r²SCAN": {"their_sites'_distance_Å": 3.99, "shared_neighbours": 4, "host's_largest_move_Å": 0.05, "first Cu": {"neighbours_Å": "8 Al at 2.77, 4 Al at 2.79", "off_its_site_Å": 0.01, "Bader_charge": -0.84}, "second Cu": {"neighbours_Å": "8 Al at 2.77, 4 Al at 2.79", "off_its_site_Å": 0.01, "Bader_charge": -0.84}}}, {"distance_Å": 4.86, "binding_energy_eV": {"r²SCAN": -0.005, "PBEsol": -0.003, "RPBE": 0.001}, "of_which_the_corrections_eV": {"for_images": 0.007, "r²SCAN's_to_the_densest_mesh": 0.024}, "r²SCAN": {"their_sites'_distance_Å": 4.88, "shared_neighbours": 2, "host's_largest_move_Å": 0.04, "first Cu": {"neighbours_Å": "1 Al at 2.76, 6 Al at 2.78, 5 Al at 2.79", "off_its_site_Å": 0.01, "Bader_charge": -0.81}, "second Cu": {"neighbours_Å": "1 Al at 2.76, 6 Al at 2.78, 5 Al at 2.79", "off_its_site_Å": 0.01, "Bader_charge": -0.81}}}], "greatest_binding_energy_of_these_eV": {"r²SCAN": 0.049, "PBEsol": 0.048, "RPBE": 0.044}, "the_methods'_agreement": {"the_closest_form": "attracts in r²SCAN, PBEsol and RPBE", "each_method's_lowest_form": "attracts in r²SCAN, PBEsol and RPBE", "methods_that_prefer_another_form_than_r²SCAN's_by_over_0.02_eV": "none"}, "pairing_constant": {"about": "The number of pairs over the product of the lone guests' numbers, all three counted per host atom, in a dilute solution at equilibrium. It's summed over the listed forms that bind, each by its number of orientations, and has no vibrational or magnetic entropy, so it's good only to an order of magnitude at best. It's less sure where a lone guest rattles on its site, as F does in Cu, whose 24 orientations could as well count as one. The guests may not move fast enough to reach it.", "log10_at_100_°C": {"r²SCAN": 1.5, "PBEsol": 1.5, "RPBE": 1.6}, "log10_at_400_°C": {"r²SCAN": 1.2, "PBEsol": 1.2, "RPBE": 1.5}}, "atoms_near_r²SCAN's_lowest_pair_Å": "Cu 0.00 0.00 0.00; Cu 2.04 2.04 0.00; Al 1.98 0.06 1.90; Al 0.06 1.98 1.90; Al 1.98 0.06 -1.90; Al 0.06 1.98 -1.90; Al 3.99 3.99 0.00; Al -1.95 -1.95 0.00; Al -1.94 0.03 1.96; Al 2.01 3.98 1.96; Al 3.98 2.01 1.96; Al 0.03 -1.94 1.96; Al -1.94 0.03 -1.96; Al 2.01 3.98 -1.96; Al 3.98 2.01 -1.96; Al 0.03 -1.94 -1.96; Al -1.96 1.99 0.00; Al 0.05 4.01 0.00; Al 4.01 0.05 0.00; Al 1.99 -1.96 0.00", "doubts": ["Some of these results are doubtful; see the notes after them."], "notes_on_the_results": {"doubts": ["At 2.89, 4.01 and 4.86 Å, the correction to the densest mesh is over half the size of r²SCAN's binding energy, and a denser one could change it again. The methods share that mesh, so their agreement doesn't test it."]}, "run_times": ["a reference's energy against its size, by r²SCAN in VASP (1 atoms): 53 s on 32 vCPUs (AMD EPYC).", "a reference's energy against its size, by PBEsol in VASP (1 atoms): 31 s on 32 vCPUs (AMD EPYC).", "a reference's energy against its size, by RPBE in VASP (1 atoms): 35 s on 32 vCPUs (AMD EPYC).", "a relaxation by r²SCAN at the quick settings, in VASP, 5 runs (108 atoms): 159 to 1,056 s each on 32 vCPUs (AMD EPYC, Intel Xeon).", "the strained host, for its stiffness, by r²SCAN in VASP, 6 runs (1 atoms): 191 to 357 s each on 32 vCPUs (AMD EPYC).", "tests of the perfect cell for a distortion and a moment, by r²SCAN in VASP (108 atoms): 1,274 s on 32 vCPUs (AMD EPYC).", "a single point by r²SCAN at the final settings, and on a denser mesh with its density held, in VASP, 5 runs (108 atoms): 984 to 4,641 s each on 32 vCPUs (AMD EPYC).", "a search with the learned potential PET-MAD, 2 runs: 55 to 65 s each on 8 vCPUs (AMD EPYC).", "a single point by PBEsol at the final settings, in VASP, 5 runs (108 atoms): 220 to 2,042 s each on 32 vCPUs (AMD EPYC, Intel Xeon).", "a single point by RPBE at the final settings, in VASP, 5 runs (108 atoms): 363 to 2,715 s each on 32 vCPUs (AMD EPYC, Intel Xeon)."]}